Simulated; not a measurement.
{"formula": "NaCO2Br", "space_group": "C2/m", "property": "band gap", "method": {"name": "HSE06, without phonons or spin–orbit coupling, but for the values that name the coupling", "program": "dft", "known_error": "In our tests on crystals other than halides to which it gave 4 to 6 eV, HSE06 missed 14 measured band gaps by 0.4 eV on average, nearly always too narrow, and 28 edges of absorption by as much, either way."}, "notes": ["Coordinates of k are in the reciprocal axes of the conventional cell."], "values": {"band_gap_eV": 5.3, "gap_type": "indirect", "valence_top_at": "zone-boundary point k = (0.5, 0.5, 0)", "conduction_bottom_at": "Γ", "least_direct_gap_eV": 5.38, "least_direct_gap_at": "Γ", "band_gap_with_spin_orbit_eV": 5.21}, "structure": {"cell": {"a": 5.778, "b": 5.81, "c": 6.756, "beta": 113.35}, "sites": [["Na", "2a", 0, 0, 0], ["C", "2c", 0, 0, 0.5], ["O", "4i", 0.125, 0, 0.4015], ["Br", "2b", 0, 0.5, 0]], "relaxed_in": "r²SCAN", "starting_structure": "a calculated one from the Alexandria database"}, "ground_state": {"method": "r²SCAN", "program": "dft", "energy_above_hull_meV_per_atom": 34, "band_gap_eV": 4.67, "magnetic_order": "none"}, "notes_on_the_results": {"notes": ["The gap with spin–orbit coupling is HSE06's, less the 0.09 eV that the coupling takes from the gap in r²SCAN on this structure."]}, "run_times": {"this_property": ["HSE06 single point with band energies (5 atoms, 48 k-points, bands at 3 k-points): 5 s on 16 vCPUs (Intel Xeon).", "r²SCAN+SOC single point with band energies (5 atoms, 96 k-points, with a search for the band edges over many further k-points): 6 s on 16 vCPUs (Intel Xeon).", "Together these used 2.9 vCPU-minutes.", "Of these, the runs added for a study of the band edges with spin–orbit coupling (methods run: r²SCAN+SOC) used 96 vCPU-seconds.", "A calculation may also rest on runs that weren't added for it."]}}